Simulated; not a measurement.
{"formula": "Rb2Te2", "space_group": "P-62m", "property": "electronic permittivity and Born charges", "method": {"name": "HSE06 perturbation theory, with the ions held, on the structure from r²SCAN+rVV10", "program": "dft", "known_error": "In our tests of HSE06 on 19 crystals without moments, the electronic permittivity was typically 2% from the measured one, and at worst 35% too low."}, "notes": ["The indices and the reflectance, at normal incidence, hold well below the gap and above the vibrations, and the polarisability is by Clausius and Mossotti's relation. A single permittivity is a mean over directions, and the single index and the reflectance follow from the mean electronic permittivity. The principal indices are listed lowest first, and the birefringence is their spread.", "Tensors have x along a and y in the plane of a and b, and a Born tensor is that of the atom at its site's listed position, with a row for each direction of the field. An element's sites are numbered in the structure's order.", "The structure's stability wasn't tested in HSE06.", "The values leave out spin–orbit coupling.", "The remaining notes are on the crystal's structure and ground state.", "A real form can lie above another if it is made at high pressure or temperature. DFT can also misrank two forms, as r²SCAN puts rutile above anatase, and hcp Co above bcc.", "Without spin–orbit coupling, a narrow gap in r²SCAN+rVV10 of a compound of Sb, Te, Hg or Tl can be too wide as well as too narrow.", "With spin–orbit coupling a gap in r²SCAN+rVV10 is usually too narrow, so it needn't be nearer the real one than the gap without."], "caution": "Some of these results are doubtful; see the notes after them.", "structure": {"cell": {"a": 9.911, "c": 6.579}, "sites": [["Rb", "3f", 0.3192, 0, 0], ["Rb", "3g", 0.6531, 0, 0.5], ["Te", "2e", 0, 0, 0.2876], ["Te", "4h", "1/3", "2/3", 0.2135]], "relaxed_in": "r²SCAN+rVV10", "starting_structure": "a calculated one from the Materials Project"}, "values": {"electronic_permittivity": 3.94, "refractive_index": 1.99, "principal_refractive_indices": [1.756, 1.756, 2.379], "birefringence": 0.622, "reflectance_below_the_gap": 0.109, "electronic_polarisability_Å3_per_formula_unit": 22.1, "electronic_permittivity_tensor": [[3.08, 0, 0], [0, 3.08, 0], [0, 0, 5.66]], "born_charges_e": [{"site": "Rb1", "mean": 1.06, "tensor": [[1.14, 0, 0], [0, 1.14, 0], [0, 0, 0.89]]}, {"site": "Rb2", "mean": 1.14, "tensor": [[1.15, 0, 0], [0, 1.15, 0], [0, 0, 1.13]]}, {"site": "Te1", "mean": -1.09, "tensor": [[-1.14, 0, 0], [0, -1.14, 0], [0, 0, -1.0]]}, {"site": "Te2", "mean": -1.1, "tensor": [[-1.14, 0, 0], [0, -1.14, 0], [0, 0, -1.01]]}]}, "ground_state": {"method": "r²SCAN+rVV10", "program": "dft", "energy_above_hull_meV_per_atom": 31, "magnetic_order": "none"}, "notes_on_the_results": {"notes": ["Those differ slightly, which adds to the error of any difference between the runs, and can by itself fail a check.", "The field's k-mesh was a little too coarse. So HSE06's response is corrected by two thirds of the change that r²SCAN shows from that mesh to a converged one, since HSE06's electronic permittivity changed by about that share in our tests. Uncorrected, the mean electronic permittivity is 3.92.", "Where the gap without exact exchange is narrow or closed, as it is here, HSE06's electronic permittivity can be far off.", "The remaining notes are on the crystal's structure and ground state.", "The crystal lies 31 meV per atom above another structure of this formula, one from the Materials Project in space group Pbam."]}, "run_times": {"this_property": ["HSE06 single point (12 atoms, 36 k-points): 46 s on 16 vCPUs (Intel Xeon).", "HSE06 DFPT permittivity and Born charges with their ground state, 2 runs (12 atoms): 17 min (36 k-points) and 7.6 h (96 k-points) on 32 vCPUs (Intel Xeon).", "r²SCAN DFPT permittivity and Born charges with their ground state, 2 runs (12 atoms): 1.7 min (36 k-points) and 4.3 min (96 k-points) on 16 vCPUs (Intel Xeon).", "r²SCAN DFPT permittivity and Born charges with their ground state (12 atoms, 80 k-points, 175-point k-mesh for the density and further k-points of its own for the field's response): 5.7 min on 4 vCPUs (Intel Xeon 6975P-C).", "Together these used 254 vCPU-hours."]}}